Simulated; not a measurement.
{"formula": "Sc0.5Ca0.5Si", "space_group": "Cmcm", "property": "random alloy", "of": {"alloy": "Sc1-xCaxSi", "x": 0.5}, "method": {"name": "r²SCAN on a special quasirandom cell of 60 atoms, at 0 K and without the entropy of mixing", "program": "The DFT code, and icet 4.0 for the arrangement", "known_error": "We have no test on such alloys, and in our tests on eight alloys of two metals, the mixing energy missed the measured or fitted one by 17 meV per atom on average, and by 48 in Cu–Au."}, "notes": ["Neither end member was found to have moments, and the cell was calculated without spin.", "The formation energy is relative to hcp Sc (ferromagnetic in r²SCAN, unlike the real metal; the moments lower that metal by about 40 meV per Sc atom), fcc Ca and diamond Si."], "values": {"mixing_energy_meV_per_atom": 85.3, "interaction_parameter_eV_per_shared_site": 0.683, "formation_energy_eV_per_atom": -0.654, "density_g_per_cm3": 2.84, "volume_Å3_per_atom": 20.61, "volume_above_vegards_law_percent": -0.8}, "structure": {"cell": {"a": 4.246, "b": 10.304, "c": 3.769}, "sites": [[{"Sc": 0.5, "Ca": 0.5}, "4c", 0, 0.1393, 0.25], ["Si", "4c", 0, 0.4252, 0.25]], "relaxed_in": "r²SCAN", "starting_structure": "one between the relaxed ScSi and CaSi, both begun in the structure of ScSi, which is a calculated one from the Materials Project"}, "ground_state": {"method": "r²SCAN", "program": "dft", "energy_above_hull_meV_per_atom": 85}, "notes_on_the_results": {"notes": ["The mixing energy takes the end members on the cell's own k-points, and would be 85.4 meV per atom with them on their usual meshes. In our tests on small cells of metals, the k-points left errors of up to 4 meV per atom in the mixing energy.", "The structure is the supercell's average, in ScSi's symmetry, and the atoms lie up to 0.22 Å from its sites. A learned potential took the relaxation's first steps, and DFT finished it."]}, "run_times": {"this_property": ["r²SCAN single point, 12 runs: from 4 s (4 atoms, 144 k-points, spin-polarised) to 20 s (8 atoms, 270 k-points, spin-polarised, light settings) on 4 vCPUs, summing to 99 s.", "r²SCAN relaxation, 2 runs (4 atoms): 7 s (480 k-points, 6 steps) and 33 s (2,880 k-points, 5 steps) on 4 vCPUs (Intel Xeon).", "r²SCAN single point with band energies (4 atoms, 560 k-points, bands at 491 k-points): 6 s on 4 vCPUs (AMD EPYC 9R45).", "The learned potential PET-MAD, first guess at the structure, which DFT may not use (4 atoms): 7 s on 4 vCPUs (AMD EPYC).", "r²SCAN single point, 5 runs (4 atoms): from 4 s (90 k-points, spin-polarised) to 25 s (1,200 k-points) on 4 vCPUs (Intel Xeon), summing to 50 s.", "r²SCAN single point, 2 runs: 15 s (4 atoms, 1,200 k-points) and 2.5 min (60 atoms, 80 k-points) on 16 vCPUs (Intel Xeon).", "r²SCAN relaxation, 3 runs (4 atoms): from 5 s (160 k-points, 2 steps) to 12 s (200 k-points, spin-polarised, 6 steps) on 4 vCPUs (Intel Xeon), summing to 26 s.", "r²SCAN relaxation, 2 runs: 12 s (4 atoms, 2,400 k-points, 3 steps) and 1.9 min (60 atoms, 36 k-points, 5 steps) on 16 vCPUs (Intel Xeon).", "r²SCAN single point with band energies (4 atoms, 480 k-points, bands at 369 k-points): 10 s on 4 vCPUs (Intel Xeon).", "The learned potential PET-MAD, relaxations of the shaken end members, with the choice of their supercell (60 atoms): 21 s on 4 vCPUs (AMD EPYC).", "icet and the learned potential PET-MAD, search for a special quasirandom structure, and its relaxation to start DFT from (60 atoms): 24 s on 4 vCPUs (AMD EPYC).", "Together these used 96 vCPU-minutes.", "Its runs, timed or not, include those on its pure end members."]}}